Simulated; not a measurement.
{"formula": "Sr2MnHfS5", "space_group": "Cmc2_1", "property": "piezoelectric response", "method": {"name": "r²SCAN, from the Berry phases and stresses of strained cells, the Born charges and the vibrations at Γ, at 0 K, with those charges from Berry phases, and with the electronic permittivity in PBEsol+U (U = 3.9 eV on Mn), in its magnetic order and averaged over that order's domains", "program": "dft", "known_error": "In our tests of r²SCAN on three crystals like wurtzite, d₃₃ was 2 to 20% from the measured one, and a soft crystal's coefficients, or those whose electrons' and atoms' parts largely cancel, can be much further off; none of those tests was on a magnet."}, "notes": ["The coefficients are the independent ones of one structural domain, in Voigt's notation, with x along a and y in the plane of a and b. e is for a held strain, and d for a free crystal. Both change sign in the inverted crystal.", "The values leave out spin–orbit coupling.", "The remaining notes are on the crystal's structure and ground state.", "r²SCAN can choose the wrong magnetic order, or give one to a crystal that really has none."], "caution": "Some of these results are doubtful; see the notes after them.", "structure": {"cell": {"a": 3.903, "b": 17.074, "c": 12.56}, "sites": [["Sr", "4a", 0, 0.1006, 0], ["Sr", "4a", 0, 0.1276, 0.3618], ["Mn", "4a", 0, 0.4412, 0.2281], ["Hf", "4a", 0, 0.2136, 0.6496], ["S", "4a", 0, 0.0641, 0.6208], ["S", "4a", 0, 0.2787, 0.0122], ["S", "4a", 0, 0.302, 0.286], ["S", "4a", 0, 0.3579, 0.6728], ["S", "4a", 0, 0.5009, 0.3945]], "relaxed_in": "r²SCAN", "starting_structure": "a calculated one from the Alexandria database"}, "values": {"largest_longitudinal_e_C_per_m2": 0.98, "largest_longitudinal_d_pC_per_N": 23.6, "largest_shear_d_pC_per_N": 20.3, "size_of_hydrostatic_d_pC_per_N": 18.0, "largest_longitudinal_g_mV_m_per_N": 134, "largest_thickness_coupling_k2_percent": 11.3, "largest_shear_thickness_coupling_k2_percent": 4.3, "largest_clamped_film_e31f_C_per_m2": 0.38, "largest_harvesting_figure_GPa": 0.98, "e_C_per_m2": {"e15": 0.28, "e24": 0.11, "e31": 0.26, "e32": 0.45, "e33": 0.98}, "d_pC_per_N": {"d15": 9.6, "d24": 3.9, "d31": -2.0, "d32": -3.6, "d33": 23.6}, "elastic_constants_GPa": {"C11": 114, "C12": 26.6, "C13": 24.8, "C22": 79.0, "C23": 33.6, "C33": 48.7, "C44": 27.1, "C55": 29.0, "C66": 31.1}}, "ground_state": {"method": "r²SCAN", "program": "dft", "energy_above_hull_meV_per_atom": 24, "magnetic_order": "antiferromagnetic"}, "notes_on_the_results": {"notes": ["Perturbation theory here doesn't take r²SCAN with spin, so the electronic permittivity, on which k² and g rest in part, is PBEsol+U's. HSE06 gave no electronic permittivity. One of its runs stopped before its end. So PBEsol stood in for HSE06, with a U of 3.9 eV on Mn. In our tests PBEsol+U's value was 8 to 34% above HSE06's in seven magnets, and 81% in one with a narrow gap, so it doesn't compare well with another crystal's in HSE06.", "The longitudinal e is largest in size along c, at +0.98 C/m². Of that, −0.07 comes from the electrons with the atoms held, and +1.05 from the atoms' shifts, to which the vibration at 41 cm⁻¹ (40% Hf, 28% Sr and 25% S, by kinetic energy) gives +0.63.", "A plate's most nearly longitudinal thickness vibration has a coupling k² of up to 11.3%, with the plate's normal along c. Along it, the static permittivity with the cell held is 17.5, and the stiffness against stretching is 49 GPa. A shear thickness vibration's k² is up to 4.3%, with the normal along (x, y, z) = (0.00, 0.50, 0.87). Its motion is along (x, y, z) = (0.00, 0.75, −0.66), with an e of 0.32 C/m² in size and a stiffness at zero field of 15.4 GPa. The static permittivity along that normal is 16.9.", "In a film that its substrate holds in the plane, the transverse coefficient e₃₁,f, which is the charge on its faces for a stretch in the plane, is up to 0.38 C/m² in size, with the film's normal along (x, y, z) = (0.00, 0.77, 0.63). With that normal, e₃₁,f is +0.38 C/m² for a stretch along (x, y, z) = (0.00, −0.63, 0.77), against −0.01 for one across that. Of the +0.38, +0.05 comes from the electrons with the atoms held, and +0.33 from the atoms' shifts, to which the vibration at 41 cm⁻¹ (40% Hf, 28% Sr and 25% S, by kinetic energy) gives +0.30. The harvesting figure e₃₁,f²/ε is up to 0.98 GPa, with the normal along (x, y, z) = (0.00, 0.78, 0.62), where the film's relative permittivity is 16.7.", "In size, the largest longitudinal d is 23.6 pC/N, along c. The largest voltage coefficient g of a plate with electrodes on its faces, which is d over the free crystal's permittivity, both along its normal, is 134 mV m/N, along c. The largest shear coefficient of any cut is 20.3 pC/N in size, with the field along (x, y, z) = (0.00, 0.60, 0.80), and the shear in a plane that contains the field. The hydrostatic coefficient, which is the polarisation that an equal pressure on all sides gives, is 18.0 pC/N in size. For a field along the polar axis, in whichever sense gives the larger result, the least of the three principal strain coefficients is −3.6 pC/N.", "For comparison, the crystal was relaxed again and calculated wholly in PBEsol, with a U of 3.9 eV on Mn. Its volume there is 3.4% smaller. Its gap on the k-mesh is then 1.07 eV. That gives a largest longitudinal e of 1.23 C/m² and d of 28.8 pC/N. That relaxation, and any run in PBEsol with phonons or Berry phases, count in this record's times, but not in its values.", "The remaining notes are on the crystal's structure and ground state.", "Without a U, the gap in r²SCAN of a compound with moments on an open d shell can be several times too narrow."]}, "run_times": {"this_property": ["r²SCAN finite-difference Γ-point phonons with their ground state (36 atoms, 36 k-points, spin-polarised): 2.5 h on 16 vCPUs (Intel Xeon).", "r²SCAN single point with Berry-phase polarisation, 64 runs (36 atoms, spin-polarised): from 91 s to 6.2 min (both of those: 75 k-points) on 16 vCPUs, summing to 3.5 h.", "HSE06 single point (36 atoms, 12 k-points, spin-polarised): 2.5 min on 16 vCPUs (AMD EPYC).", "HSE06 DFPT permittivity and Born charges with their ground state, unfinished (36 atoms, 12 k-points, spin-polarised): 10 h on 32 vCPUs (Intel Xeon).", "PBEsol+U single point (36 atoms, 12 k-points, spin-polarised): 64 s on 4 vCPUs (AMD EPYC).", "PBEsol+U single point, 2 runs (36 atoms, spin-polarised): 51 s (60 k-points) and 87 s (48 k-points) on 16 vCPUs.", "PBEsol+U single point with band energies, 5 runs (36 atoms, spin-polarised): from 67 s (60 k-points, bands at 10 k-points) to 3.2 min (48 k-points, bands at 63 k-points) on 16 vCPUs, summing to 10 min.", "PBEsol+U DFPT permittivity and Born charges with their ground state (36 atoms, 36 k-points, further k-points of its own for the field's response, spin-polarised): 9.5 min on 16 vCPUs (Intel Xeon).", "PBEsol+U relaxation (36 atoms, 12 k-points, spin-polarised, 8 steps): 40 s on 16 vCPUs (AMD EPYC).", "PBEsol+U DFPT Γ-point phonons, permittivity and Born charges with their ground state (36 atoms, 36 k-points, further k-points of its own for the field's response, spin-polarised): 23 min on 16 vCPUs (AMD EPYC).", "PBEsol+U single point with Berry-phase polarisation, 9 runs (36 atoms, 60 k-points, spin-polarised): 35 s to 2.3 min each on 16 vCPUs, summing to 11 min.", "Together these used 433 vCPU-hours."]}}